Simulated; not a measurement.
{"material": "amorphous Ti₂₃Ta₂₂Te₅₅ oxide", "nominal_atomic_percent": {"O": 67.85, "Ta": 7.07, "Te": 17.68, "Ti": 7.4}, "how_its_cells_were_made": "The learned potential PET-MAD-S 1.6 cooled 6 melts of about 100 atoms (starting temperature 3200 to 4200 K) at 69 to 93 K/ps, with its pressure corrected to DFT's, to 45% of their starting temperature, and then to 300 K in a few ps. VASP, in r²SCAN+rVV10 without spin, then relaxed each glass's atoms and volume at 0 K. Springs kept the hot anions from pairing. So fast a quench leaves more disorder than a real glass has, and the composition may really crystallise or unmix.", "cell": "Number 3 of 6. One cell's values scatter about the glass's.", "atoms_in_the_cell": {"O": 70, "Ta": 8, "Te": 18, "Ti": 7}, "structure": {"method": "A learned potential's quench, last relaxed in r²SCAN+rVV10 by our DFT code.", "cubic_cell_side_angstrom": 11.54, "positions_angstrom": {"O": [[0.43, 6.92, 0.22], [7.78, 3.11, 9.4], [10.33, 4.73, 1.23], [3.29, 9.78, 7.78], [7.81, 7.6, 8.03], [0.87, 3.2, 4.77], [5.08, 8.75, 10.86], [6.05, 1.49, 1.0], [8.97, 4.89, 8.29], [10.9, 0.52, 4.54], [6.28, 5.28, 7.84], [5.79, 9.24, 5.6], [1.96, 11.33, 2.7], [10.31, 1.19, 10.86], [10.56, 8.64, 8.43], [3.46, 5.69, 3.5], [5.07, 8.12, 7.92], [4.19, 6.88, 5.76], [3.2, 2.94, 5.9], [1.71, 3.92, 8.21], [8.87, 2.02, 4.9], [5.42, 1.34, 4.96], [4.32, 1.02, 7.5], [9.5, 2.62, 2.62], [5.74, 3.94, 10.82], [4.41, 0.56, 2.74], [7.38, 9.38, 10.05], [3.25, 3.06, 3.0], [3.09, 3.04, 11.03], [0.05, 9.75, 1.7], [3.48, 5.66, 9.48], [6.98, 2.3, 7.01], [8.28, 2.72, 0.34], [6.16, 6.46, 10.05], [0.1, 7.14, 4.49], [10.77, 9.3, 5.79], [2.73, 11.43, 9.89], [9.49, 6.94, 6.35], [8.41, 4.3, 6.07], [7.45, 0.57, 10.17], [3.48, 9.64, 4.56], [3.34, 9.25, 1.47], [1.98, 8.19, 6.2], [10.26, 3.77, 10.46], [10.49, 3.08, 6.99], [8.7, 10.82, 0.38], [10.15, 4.8, 4.14], [1.31, 10.75, 5.81], [5.59, 7.43, 3.42], [10.33, 9.03, 11.16], [4.41, 6.6, 1.04], [0.88, 6.49, 9.05], [7.68, 8.72, 1.27], [10.82, 0.89, 1.85], [9.97, 7.45, 2.01], [5.66, 9.97, 2.84], [5.42, 4.16, 5.52], [6.95, 6.41, 5.34], [1.87, 4.97, 1.22], [1.01, 1.44, 6.92], [9.39, 10.4, 2.97], [9.85, 6.54, 10.08], [0.53, 5.3, 6.51], [5.05, 1.38, 10.05], [4.62, 3.42, 8.31], [5.76, 4.82, 2.89], [1.37, 9.01, 9.92], [0.59, 2.67, 0.55], [7.51, 0.56, 3.11], [9.28, 1.19, 8.25]], "Ta": [[5.24, 5.76, 4.51], [8.61, 2.92, 7.67], [10.13, 2.69, 0.72], [9.64, 9.27, 1.46], [6.58, 2.23, 10.91], [11.27, 7.75, 10.13], [5.14, 2.43, 6.44], [4.04, 8.66, 6.31]], "Te": [[0.82, 11.39, 1.24], [4.0, 4.75, 1.95], [6.65, 8.83, 3.94], [3.53, 1.84, 9.08], [0.94, 8.99, 4.86], [11.29, 0.13, 6.33], [9.23, 0.05, 9.86], [8.8, 4.93, 10.21], [5.94, 1.64, 2.99], [3.55, 7.95, 0.11], [2.19, 5.75, 7.96], [11.41, 6.12, 1.87], [1.78, 10.39, 8.7], [1.53, 4.02, 11.13], [2.4, 2.14, 4.39], [9.26, 8.67, 7.11], [8.56, 3.72, 4.14], [6.87, 10.1, 0.19]], "Ti": [[6.24, 8.03, 9.27], [0.66, 3.3, 6.68], [7.64, 5.91, 6.94], [9.42, 0.76, 3.37], [5.2, 4.95, 9.37], [3.78, 10.37, 2.93], [10.81, 5.94, 5.43]]}}, "density": {"method": "The volume that VASP's r²SCAN+rVV10 gave after the learned potential's quench.", "known_error": "It was 4% from the measured density (root mean square) in 45 oxide glasses and dense films.", "g_per_cm3": 5.62}, "thermal_conductivity": {"method": "Calculated by the harmonic theory of Allen and Feldman, in r²SCAN+rVV10 without spin, by our plane-wave PAW DFT code. That relaxed the cell's atoms again at its volume, to 0.003 eV/Å, and found its force constants by perturbation theory, at 500 eV and Γ. They were interpolated to 4×4×4 wavevectors, with the long-ranged forces of the Born charges. A mode's diffusivity sums its couplings to the others by the heat flux, and we gave that sum's delta function a Gaussian's standard deviation of 1 meV, which is four spacings of the lower half of the modes. The modes have Bose–Einstein statistics, and the structure is frozen at every temperature. Anharmonicity, the long free paths of sound waves, any electrons' heat and a film's interfaces are left out.", "known_error": "It usually reads low, and it failed its check on films. For about 55 bulk oxide glasses at room temperature, it gave a median 0.8 of the measured value, and 0.65 to 1.1 for eight in ten. About a quarter of those were measured as diffusivities, which we multiplied by our own heat capacities. For 19 oxide and nitride films the median was 0.8 too, but that range was 0.5 to 1.6, and it predicted the changes between one laboratory's films no better than assuming none. In–Zn and In–Ga–Zn oxides read 0.45 to 0.75, and no oxide of Hf or Zr could be checked. Other temperatures are nearly unchecked, and the cold values can be much lower still, as Si₃N₄'s was at 100 K.", "at_300_k_w_per_m_k": 0.591, "along_x_y_and_z_at_300_k_w_per_m_k": [0.573, 0.587, 0.613], "by_temperature_w_per_m_k": {"100 K": 0.316, "150 K": 0.421, "200 K": 0.496, "250 K": 0.551, "300 K": 0.591, "400 K": 0.643, "500 K": 0.673, "600 K": 0.692}}, "dielectric_response": {"method": "Perturbation theory in r²SCAN+rVV10 by our DFT code, on a shifted 2×2×2 mesh, with the ions' part from the harmonic modes at Γ. One soft mode can dominate that part in a cell.", "known_error": "These weren't themselves checked against measurements. In 356 oxide cells both constants were a median 2% above those of a method in VASP, whose static constant erred by about 25% against measured oxides. That one was 1.6 to 1.8 times too high for five of nine films with much La or Zr, and only 0.4 to 0.6 of the four highest measured constants, those of Nb₂O₅, SrTa₂O₆, LaLuO₃ and a bismuth borate.", "electronic_dielectric_constant": 4.53, "static_dielectric_constant": 22.3, "mean_born_charges_e": {"O": -2.39, "Ta": 6.79, "Te": 4.29, "Ti": 5.07}}, "run_times": ["r²SCAN+rVV10 relaxation, perturbation theory with a field and Allen–Feldman sums in our DFT code (103 atoms): 661 s on 16 vCPUs (AMD EPYC)."]}